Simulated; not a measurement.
{"formula": "BaMgBiF", "space_group": "P4/nmm", "property": "point defect", "of": {"defect": "Mg vacancy"}, "method": {"name": "HSE06 supercell at one k-point, with the atoms held where r²SCAN+rVV10 left them after a search in PBEsol, and corrected for its size", "program": "VASP 6.6.1, with our DFT code for the band gap and the permittivities, and pydefect 0.10.1 for the correction"}, "notes": ["Charges from +2 to −2 were calculated, in a supercell of 48 atoms whose images lie 10.4 Å apart. There, at one mean-value k-point, away from Γ, VASP relaxed 18 defect structures with PBEsol, and then, with r²SCAN+rVV10, the best at each charge that the defect held. A relaxation stops, often at its first step in the second functional, once it is predicted to gain under 4 meV more in the first or 8 meV in the second, and that gain is counted. One that runs out of steps may have up to 50 meV left. The size correction (after Kumagai and Oba) uses a static permittivity of 14.4 to 15.7 by axis.", "The remaining notes are on the crystal's structure and ground state.", "Without spin–orbit coupling, the gap in r²SCAN+rVV10 of a compound of Pb, Bi or Po can be far wider than the real one, as it is in PbTe and Bi₂Te₃.", "With spin–orbit coupling a gap in r²SCAN+rVV10 is usually too narrow, so it needn't be nearer the real one than the gap without."], "caution": "Some of these results are doubtful; see the notes after them.", "values": {"host_band_gap_eV": 1.5, "stable_charges": [2, 0, -2], "further_charges_may_be_stable": true, "transition_levels": [{"charges": "+2/0", "above_valence_band_eV": 0.15, "below_conduction_band_eV": 1.35}, {"charges": "0/-2", "above_valence_band_eV": 0.37, "below_conduction_band_eV": 1.13}]}, "structure": {"origin_choice": 2, "cell": {"a": 4.656, "c": 9.748}, "sites": [["Ba", "2c", 0.25, 0.25, 0.3655], ["Mg", "2a", 0.75, 0.25, 0], ["Bi", "2c", 0.25, 0.25, 0.8156], ["F", "2b", 0.75, 0.25, 0.5]], "relaxed_in": "r²SCAN+rVV10", "starting_structure": "a calculated one, made by putting other elements into a structure from the Materials Project or the Crystallography Open Database and relaxing it with the learned potential PET-OMat"}, "ground_state": {"method": "r²SCAN+rVV10", "program": "our DFT code", "energy_above_hull_meV_per_atom": 0, "magnetic_order": "none"}, "notes_on_the_results": {"notes": ["VASP then ran HSE06 on three of the defect's structures and on the perfect cell, with the atoms held. Those are the states that were stable in r²SCAN or might become so, and the hybrid hasn't tested any other charge. The valence-band top is the perfect cell's highest level, moved by r²SCAN's step from its k-point to the true top, and the gap of 1.5 eV is HSE06's by our DFT code. These values leave out spin–orbit coupling, which narrows the ground state's gap by 0.56 eV.", "As the Fermi level rises through the gap, the defect's charge goes from +2 to 0, then −2. (+2/0) lies 0.15 eV above the valence-band top and 1.35 eV below the conduction-band bottom. It takes more than one electron at once, and there the charge +1 lies at most 0.15 eV higher (which is what a free hole adds to the charge of 0), so the size of any negative U isn't known. (0/−2) lies 0.37 eV above the valence-band top and 1.13 eV below the conduction-band bottom. It takes more than one electron at once (negative U), and there the charge −1 lies 0.18 eV higher by a hydrogen-like estimate.", "Counting from the valence-band top, the study from r²SCAN+rVV10's energies, in the same gap, has (+2/−2) at 0.21 eV.", "At a charge of −2, its 4 nearest Bi (at first 2.94 Å away) move about 0.05 Å outwards, and its 4 nearest Mg (at first 3.29 Å away) move about 0.2 Å inwards. At a charge of 0, its 4 nearest Bi (at first 2.94 Å away) move by up to 0.2 Å outwards and 0.8 Å inwards, and its 4 nearest Mg (at first 3.29 Å away) move by up to 0.4 Å outwards and 0.2 Å inwards, and two Bi have formed a bond of 3.44 Å. At a charge of +2, one Bi atom nearby moves 2.4 Å, into the empty site, and then has 3 Bi at 3.07 to 3.33 Å and 4 Mg at 3.13 to 3.68 Å.", "At a charge of 0 or above, the vacancy's holes can bond the anions around it in many ways. So further starting structures brought those anions together, or moved one towards the empty site. The most promising new structures, if any, were also relaxed in r²SCAN+rVV10, and count where it finds them clearly lower. A still lower one isn't ruled out. That near the valence-band top, and at so high a charge, (+2/0) may not lie in the gap at all, given the error of the correction for the cell's size.", "At a charge of +2 it has in effect become Bi on Mg's site beside a vacancy of Bi. No barrier to that change was calculated, so a plain vacancy may persist, with other levels. Only the nearest neighbours are listed, so longer bonds may be left out."], "on_the_method": {"known_error": "This sort of defect wasn't checked systematically, but donors' levels deeper than 0.1 eV were 0.3 eV from measured ones on average, and anion vacancies' 0.5 eV."}}, "run_times": {"this_property": ["Our DFT code, r²SCAN single point, 2 runs (8 atoms): 9 s (75 k-points) and 16 s (192 k-points) on 4 vCPUs (AMD EPYC).", "Our DFT code, r²SCAN single point with band energies, 2 runs (8 atoms, 75 k-points): 7 s (bands at 3 k-points) and 25 s (bands at 58 k-points) on 4 vCPUs (AMD EPYC).", "Our DFT code, HSE06 single point (8 atoms, 64 k-points): 24 s on 16 vCPUs (AMD EPYC).", "Our DFT code, r²SCAN single point with band energies (8 atoms, 147 k-points, bands at 4 k-points): 11 s on 4 vCPUs (AMD EPYC).", "Our DFT code, r²SCAN DFPT Γ-point phonons, permittivity and Born charges with their ground state (8 atoms, 100 k-points, 500-point k-mesh for the density and further k-points of its own for the field's response): 59 s on 16 vCPUs (AMD EPYC).", "pydefect, finite-size charge corrections, 16 runs: 2 to 3 s each on 4 vCPUs, summing to 35 s.", "Its runs, timed or not, include those on the perfect crystal, and the semilocal search for the defect's structures."]}}